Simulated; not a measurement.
{"series": "Ions by the loss of I from CBrI2X, in the gas", "what_changes": "the ligand X", "about": "These values are gathered from the members' own records, and the series may have further members that aren't given here. A pair of members is compared in the methods that have both. The methods disagree on it if two put it in opposite orders, each by more than any stated margin, and it's otherwise too close to tell if one is within that margin. Signs are counted likewise. A percentage is null where the mean size is within the margin. Agreement between methods doesn't show that they're right.", "quantities": [{"quantity": "the threshold at 0 K of dissociative attachment, with the electron on what is lost, in eV", "methods_and_checks": ["A threshold is the least energy that an electron has to bring for the parts at rest, with no barrier or resonance calculated, and a negative one means that the step gives out energy. Single points in PySCF, in a triple-zeta basis with diffuse functions (quadruple zeta for CCSD(T)), on ωB97X-D3(BJ) structures, with a shared spin–orbit shift and, unless the value is vertical, zero-point energy. A member may never have been made. Each ion has the lowest form that any start reached. Other isomers weren't searched for, and may lie lower. Thresholds of attachment aren't checked against measurements."], "members": [{"member": "e⁻ + CHBrI2 → CHBrI + I⁻ (X = H)", "ωB97M-V": -1.07, "PBE0-D3(BJ)": -1.11, "r²SCAN-D4": -1.28, "B2GP-PLYP-D3(BJ)": -0.98, "CCSD(T)": -1.05}, {"member": "e⁻ + CFBrI2 → CFBrI + I⁻ (X = F)", "ωB97M-V": -1.13, "PBE0-D3(BJ)": -1.21, "r²SCAN-D4": -1.35, "B2GP-PLYP-D3(BJ)": -1.08, "CCSD(T)": -1.12}, {"member": "e⁻ + CClBrI2 → CClBrI + I⁻ (X = Cl)", "ωB97M-V": -1.36, "PBE0-D3(BJ)": -1.44, "r²SCAN-D4": -1.61, "B2GP-PLYP-D3(BJ)": -1.26, "CCSD(T)": -1.33}], "agreement": {"margin": 0.05, "all methods": {"on_each_member's_sign": {"agree": 3, "disagree": 0}, "on_each_pair's_order": {"agree": 3, "disagree": 0}}, "PBE0-D3(BJ) against ωB97M-V": {"on_each_member's_sign": {"agree": 3, "disagree": 0}, "on_each_pair's_order": {"agree": 3, "disagree": 0}, "mean_difference": -0.0667, "mean_absolute_difference_as_percent_of_the_mean_size": 5.6, "mean_absolute_difference_in_changes_between_members_as_percent_of_their_mean_size": 13.8}, "r²SCAN-D4 against ωB97M-V": {"on_each_member's_sign": {"agree": 3, "disagree": 0}, "on_each_pair's_order": {"agree": 3, "disagree": 0}, "mean_difference": -0.227, "mean_absolute_difference_as_percent_of_the_mean_size": 19.1, "mean_absolute_difference_in_changes_between_members_as_percent_of_their_mean_size": 13.8}, "B2GP-PLYP-D3(BJ) against ωB97M-V": {"on_each_member's_sign": {"agree": 3, "disagree": 0}, "on_each_pair's_order": {"agree": 3, "disagree": 0}, "mean_difference": 0.08, "mean_absolute_difference_as_percent_of_the_mean_size": 6.7, "mean_absolute_difference_in_changes_between_members_as_percent_of_their_mean_size": 17.2}, "CCSD(T) against ωB97M-V": {"on_each_member's_sign": {"agree": 3, "disagree": 0}, "on_each_pair's_order": {"agree": 3, "disagree": 0}, "mean_difference": 0.02, "mean_absolute_difference_as_percent_of_the_mean_size": 1.7, "mean_absolute_difference_in_changes_between_members_as_percent_of_their_mean_size": 6.9}}}, {"quantity": "the threshold at 0 K of dissociative ionisation, in eV", "methods_and_checks": ["A threshold is the least energy that an electron has to bring for the parts at rest, with no barrier or resonance calculated, and a negative one means that the step gives out energy. Single points in PySCF, in a triple-zeta basis with diffuse functions (quadruple zeta for CCSD(T)), on ωB97X-D3(BJ) structures, with a shared spin–orbit shift and, unless the value is vertical, zero-point energy. A member may never have been made. Each ion has the lowest form that any start reached. Other isomers weren't searched for, and may lie lower. The check that follows covers only the members that are marked as within it. On 16 measured thresholds of dissociative ionisation (of halomethanes, three hydrides and three carbonyls), ωB97M-V is off by a mean of 0.25 eV (2.1%), which passes the limit of 3% that was set beforehand, as do its trends."], "members": [{"member": "e⁻ + CHBrI2 → CHBrI⁺ + I + 2 e⁻ (X = H)", "note": "It's within the check.", "ωB97M-V": 9.78, "PBE0-D3(BJ)": 9.82, "r²SCAN-D4": 9.67, "B2GP-PLYP-D3(BJ)": 9.77, "CCSD(T)": 9.78}, {"member": "e⁻ + CFBrI2 → CFBrI⁺ + I + 2 e⁻ (X = F)", "note": "It's within the check.", "ωB97M-V": 9.57, "PBE0-D3(BJ)": 9.61, "r²SCAN-D4": 9.5, "B2GP-PLYP-D3(BJ)": 9.61, "CCSD(T)": 9.63}, {"member": "e⁻ + CClBrI2 → CClBrI⁺ + I + 2 e⁻ (X = Cl)", "note": "It's within the check.", "ωB97M-V": 9.3, "PBE0-D3(BJ)": 9.29, "r²SCAN-D4": 9.12, "B2GP-PLYP-D3(BJ)": 9.32, "CCSD(T)": 9.36}], "agreement": {"margin": 0.05, "all methods": {"on_each_member's_sign": {"agree": 3, "disagree": 0}, "on_each_pair's_order": {"agree": 3, "disagree": 0}}, "PBE0-D3(BJ) against ωB97M-V": {"on_each_member's_sign": {"agree": 3, "disagree": 0}, "on_each_pair's_order": {"agree": 3, "disagree": 0}, "mean_difference": 0.0233, "mean_absolute_difference_as_percent_of_the_mean_size": 0.3, "mean_absolute_difference_in_changes_between_members_as_percent_of_their_mean_size": 10.4}, "r²SCAN-D4 against ωB97M-V": {"on_each_member's_sign": {"agree": 3, "disagree": 0}, "on_each_pair's_order": {"agree": 3, "disagree": 0}, "mean_difference": -0.12, "mean_absolute_difference_as_percent_of_the_mean_size": 1.3, "mean_absolute_difference_in_changes_between_members_as_percent_of_their_mean_size": 22.9}, "B2GP-PLYP-D3(BJ) against ωB97M-V": {"on_each_member's_sign": {"agree": 3, "disagree": 0}, "on_each_pair's_order": {"agree": 3, "disagree": 0}, "mean_difference": 0.0167, "mean_absolute_difference_as_percent_of_the_mean_size": 0.2, "mean_absolute_difference_in_changes_between_members_as_percent_of_their_mean_size": 10.4}, "CCSD(T) against ωB97M-V": {"on_each_member's_sign": {"agree": 3, "disagree": 0}, "on_each_pair's_order": {"agree": 3, "disagree": 0}, "mean_difference": 0.04, "mean_absolute_difference_as_percent_of_the_mean_size": 0.4, "mean_absolute_difference_in_changes_between_members_as_percent_of_their_mean_size": 12.5}}}, {"quantity": "the threshold at 0 K of dissociative attachment, with the electron on what remains, in eV", "methods_and_checks": ["A threshold is the least energy that an electron has to bring for the parts at rest, with no barrier or resonance calculated, and a negative one means that the step gives out energy. Single points in PySCF, in a triple-zeta basis with diffuse functions (quadruple zeta for CCSD(T)), on ωB97X-D3(BJ) structures, with a shared spin–orbit shift and, unless the value is vertical, zero-point energy. A member may never have been made. Each ion has the lowest form that any start reached. Other isomers weren't searched for, and may lie lower. Thresholds of attachment aren't checked against measurements."], "members": [{"member": "e⁻ + CHBrI2 → CHBrI⁻ + I (X = H)", "ωB97M-V": 0.06, "PBE0-D3(BJ)": 0.2, "r²SCAN-D4": 0.04, "B2GP-PLYP-D3(BJ)": 0.2, "CCSD(T)": 0.05}, {"member": "e⁻ + CFBrI2 → CFBrI⁻ + I (X = F)", "ωB97M-V": -0.62, "PBE0-D3(BJ)": -0.51, "r²SCAN-D4": -0.73, "B2GP-PLYP-D3(BJ)": -0.5, "CCSD(T)": -0.63}, {"member": "e⁻ + CClBrI2 → CClBrI⁻ + I (X = Cl)", "ωB97M-V": -0.67, "PBE0-D3(BJ)": -0.6, "r²SCAN-D4": -0.83, "B2GP-PLYP-D3(BJ)": -0.55, "CCSD(T)": -0.72}], "agreement": {"margin": 0.05, "all methods": {"on_each_member's_sign": {"agree": 2, "disagree": 0, "too_close_to_tell": 1}, "on_each_pair's_order": {"agree": 2, "disagree": 0, "too_close_to_tell": 1}}, "PBE0-D3(BJ) against ωB97M-V": {"on_each_member's_sign": {"agree": 3, "disagree": 0}, "on_each_pair's_order": {"agree": 2, "disagree": 0, "too_close_to_tell": 1}, "mean_difference": 0.107, "mean_absolute_difference_as_percent_of_the_mean_size": 23.7, "mean_absolute_difference_in_changes_between_members_as_percent_of_their_mean_size": 9.6}, "r²SCAN-D4 against ωB97M-V": {"on_each_member's_sign": {"agree": 2, "disagree": 0, "too_close_to_tell": 1}, "on_each_pair's_order": {"agree": 2, "disagree": 0, "too_close_to_tell": 1}, "mean_difference": -0.0967, "mean_absolute_difference_as_percent_of_the_mean_size": 21.5, "mean_absolute_difference_in_changes_between_members_as_percent_of_their_mean_size": 19.2}, "B2GP-PLYP-D3(BJ) against ωB97M-V": {"on_each_member's_sign": {"agree": 3, "disagree": 0}, "on_each_pair's_order": {"agree": 2, "disagree": 0, "too_close_to_tell": 1}, "mean_difference": 0.127, "mean_absolute_difference_as_percent_of_the_mean_size": 28.1, "mean_absolute_difference_in_changes_between_members_as_percent_of_their_mean_size": 2.7}, "CCSD(T) against ωB97M-V": {"on_each_member's_sign": {"agree": 2, "disagree": 0, "too_close_to_tell": 1}, "on_each_pair's_order": {"agree": 2, "disagree": 0, "too_close_to_tell": 1}, "mean_difference": -0.0233, "mean_absolute_difference_as_percent_of_the_mean_size": 5.2, "mean_absolute_difference_in_changes_between_members_as_percent_of_their_mean_size": 5.5}}}]}